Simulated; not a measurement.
{"formula": "La4Pd3Bi8", "space_group": "P-4m2", "property": "relaxed structure and formation energy", "method": {"name": "r²SCAN+rVV10", "program": "dft", "known_error": "On compounds with a large volume per atom in our tests, it missed measured formation enthalpies by 0.06 eV per atom and volumes by 1.7% on average. Its competing phases and elements may have used any of our builds. Put on one zero, their energies agreed within 0.13 meV per atom in nine of ten, but about one magnetic run in fifty ended in another state."}, "notes": ["A learned potential took the relaxation's first steps, and DFT finished it. No distortion of lower symmetry was looked for, except any that an order of spins or orbitals brings, so the crystal may be unstable against one.", "The values with spin–orbit coupling rest on a further run, with no atom moved. All the others leave it out.", "The hull is built from a list of measured and predicted phases of these elements, in the same method. Most of those were relaxed by a learned potential and then loosely by DFT, which in a few left the potential's cell as it was.", "In our tests the cohesive energies of 22 transition metals missed by 0.4 eV per atom on average, and a compound carries its elements' errors in proportion.", "Without spin–orbit coupling, which lowers free atoms of Tl, Pb, Bi and Po, the cohesive energy is too high.", "The states at the Fermi level are averaged over about 0.1 eV.", "A label such as La1 counts that element's sites, in the structure's order.", "The formation energy is relative to double hcp La, fcc Pd (ferromagnetic in r²SCAN+rVV10, unlike the real metal; the moments lower that metal by about 10 meV per Pd atom) and rhombohedral Bi.", "Our list of phases has no other structure of this formula, so none was compared."], "structure": {"cell": {"a": 4.646, "c": 19.827}, "sites": [["La", "2g", 0, 0.5, 0.1193], ["La", "2g", 0, 0.5, 0.6131], ["Pd", "1a", 0, 0, 0], ["Pd", "1b", 0.5, 0.5, 0], ["Pd", "1c", 0.5, 0.5, 0.5], ["Bi", "2e", 0, 0, 0.2518], ["Bi", "2f", 0.5, 0.5, 0.2528], ["Bi", "2g", 0, 0.5, 0.4281], ["Bi", "2g", 0, 0.5, 0.9222]], "relaxed_in": "r²SCAN+rVV10", "before_relaxation": {"source": "a calculated one, made by putting other elements into a structure from the Materials Project or the Crystallography Open Database and relaxing it with the learned potential PET-OMat", "space_group": "P-4m2", "cell": {"a": 4.712, "c": 19.755}, "sites": [["La", "2g", 0, 0.5, 0.1174], ["La", "2g", 0, 0.5, 0.6124], ["Pd", "1a", 0, 0, 0], ["Pd", "1b", 0.5, 0.5, 0], ["Pd", "1c", 0.5, 0.5, 0.5], ["Bi", "2e", 0, 0, 0.2522], ["Bi", "2f", 0.5, 0.5, 0.2528], ["Bi", "2g", 0, 0.5, 0.4255], ["Bi", "2g", 0, 0.5, 0.9199]]}}, "values": {"formation_energy_eV_per_atom": -0.822, "energy_above_hull_meV_per_atom": 15, "cohesive_energy_eV_per_atom": 4.2, "band_gap_eV": 0.0, "states_at_fermi_level_per_eV_per_atom": 0.64, "unenhanced_sommerfeld_coefficient_mJ_per_K2_per_mol_of_atoms": 1.52, "density_g_per_cm3": 9.88, "volume_Å3_per_atom": 28.53, "magnetic_order": "none", "formation_energy_with_spin_orbit_eV_per_atom": -0.817, "band_gap_with_spin_orbit_eV": 0.0, "states_at_fermi_level_with_spin_orbit_per_eV_per_atom": 0.62, "dimensions_of_bonding": 3, "is_polar": false, "nearest_neighbours_Å": {"Pd–Bi": 2.73, "La–Pd": 3.23, "Bi–Bi": 3.29}, "neighbours": {"La1": "4 Pd at 3.32 Å and 8 Bi (4 at 3.39, 2 at 3.51 and 2 at 3.52 Å) [1 more Bi at 3.91 Å]", "La2": "2 Pd at 3.23 Å and 9 Bi at 3.39 to 3.67 Å", "Pd1 and Pd2": "4 Bi at 2.79 Å, 4 Pd at 3.29 Å and 4 La at 3.32 Å", "Pd3": "4 Bi at 2.73 Å and 4 La at 3.23 Å", "Bi1 and Bi2": "4 Bi at 3.29 Å and 4 La at 3.51 to 3.55 Å", "Bi3": "2 Pd at 2.73 Å (117° apart) and 5 La (4 at 3.39 and 1 at 3.67 Å)", "Bi4": "4 Pd at 2.79 Å and 4 La at 3.39 Å [1 more La at 3.91 Å]"}, "lowest_mixture_of_other_formulas": [{"formula": "LaBi2", "space_group": "C2/m", "share_of_atoms": 0.4, "formation_energy_eV_per_atom": -0.887, "structure_is_from": "our own calculations"}, {"formula": "LaPdBi", "space_group": "F-43m", "share_of_atoms": 0.4, "formation_energy_eV_per_atom": -1.094, "structure_is_from": "the Materials Project"}, {"formula": "PdBi2", "space_group": "Fm-3m", "share_of_atoms": 0.2, "formation_energy_eV_per_atom": -0.222, "structure_is_from": "Alexandria"}], "energy_above_that_mixture_meV_per_atom": 15}, "notes_on_the_results": {"notes": ["The PdBi₂ in the mixture lies 8 meV per atom below a measured form, which is in space group C2/m (COD 9012855).", "The relaxed crystal is itself among the listed phases, one built by analogy with a form of Ce₄Pd₃Bi₈.", "No lower state came from starting with parallel or opposed spins."]}, "run_times": {"relaxation_and_ground_state": ["The learned potential PET-MAD, first guess at the structure, which DFT may not use (15 atoms): 11 s on 4 vCPUs (AMD EPYC).", "r²SCAN+rVV10 single point, 5 runs (15 atoms): from 27 s (72 k-points, light settings) to 44 s (72 k-points, spin-polarised, light settings) on 4 vCPUs, summing to 3.1 min.", "r²SCAN+rVV10 single point, 6 runs: from 10 s (15 atoms, 72 k-points, spin-polarised, light settings) to 38 s (30 atoms, 36 k-points, spin-polarised, light settings) on 16 vCPUs (AMD EPYC), summing to 2.1 min.", "r²SCAN+rVV10 relaxation (15 atoms, 98 k-points, 5 steps): 32 s on 16 vCPUs (AMD EPYC).", "r²SCAN+rVV10 relaxation (15 atoms, 256 k-points, 4 steps): 90 s on 4 vCPUs (Intel Xeon 6975P-C).", "r²SCAN+rVV10 single point with band energies (15 atoms, 98 k-points, bands at 75 k-points): 5 s on one H100 GPU.", "r²SCAN+rVV10 single point with density of states (15 atoms, 50 k-points, 400-point k-mesh for the density of states): 1.9 min on 4 vCPUs (Intel Xeon).", "r²SCAN+rVV10+SOC single point with density of states (15 atoms, 50 k-points, 400-point k-mesh for the density of states): 70 s on 16 vCPUs (Intel Xeon).", "Together these used 88 vCPU-minutes and 5 s of an H100."]}}